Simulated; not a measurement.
{"formula": "SrNiRu2O8", "space_group": "C2/m", "property": "relaxed structure and formation energy", "method": {"name": "r²SCAN+U (U = 2.4 eV on Ni)", "program": "dft", "known_error": "On oxides and halides with a U in our tests, it missed measured formation enthalpies by 0.03 eV per atom and volumes by 1% on average. Its competing phases and elements may have used any of our builds. Put on one zero, their energies agreed within 0.13 meV per atom in nine of ten, but about one magnetic run in fifty ended in another state."}, "notes": ["A learned potential took the relaxation's first steps, and DFT finished it. No distortion of lower symmetry was looked for, except any that an order of spins or orbitals brings, so the crystal may be unstable against one.", "The hull is built from a list of measured and predicted phases of these elements, in the same method. Most of those were relaxed by a learned potential and then loosely by DFT, which in a few left the potential's cell as it was.", "The energies of the metals with a U, and of O₂, F₂ and Cl₂, each have a shift that is fitted to measured formation enthalpies.", "A label such as O1 counts that element's sites, in the structure's order.", "Through its 6 O, Sr shares edges with 2 Ni, and corners with 6 Ru. Through its 6 O, Ni shares edges with 2 Sr, and corners with 6 Ru. Through its 4 O, Ru shares corners with 3 Sr and 3 Ni.", "The formation energy is relative to fcc Sr (ferromagnetic in r²SCAN, unlike the real metal; the moments lower that metal by about 8 meV per Sr atom), Ni's fitted energy, hcp Ru and O₂'s fitted energy.", "Our list of phases has no other structure of this formula, so none was compared.", "Its gap is called direct or indirect in the zone of the magnetic cell, which is twice as large as the crystal's primitive cell and folds its bands.", "The calculation leaves out spin–orbit coupling, which is strong on Ru, and can change or remove the moments, and with them the order and any gap.", "r²SCAN+U can choose the wrong magnetic order, or give one to a crystal that really has none."], "caution": "Some of these results are doubtful; see the notes after them.", "structure": {"cell": {"a": 8.348, "b": 5.755, "c": 7.321, "beta": 94.07}, "sites": [["Sr", "2a", 0, 0, 0], ["Ni", "2c", 0, 0, 0.5], ["Ru", "4i", 0.3792, 0, 0.7126], ["O", "4i", 0.2374, 0, 0.5249], ["O", "4i", 0.2962, 0, 0.9275], ["O", "8j", 0.0051, 0.2391, 0.2926]], "relaxed_in": "r²SCAN+U (U = 2.4 eV on Ni)", "before_relaxation": {"source": "a calculated one from the Alexandria database", "space_group": "C2/m", "cell": {"a": 8.788, "b": 5.831, "c": 7.371, "beta": 91.74}, "sites": [["Sr", "2a", 0, 0, 0], ["Ni", "2c", 0, 0, 0.5], ["Ru", "4i", 0.3678, 0, 0.7138], ["O", "4i", 0.2292, 0, 0.5354], ["O", "4i", 0.2859, 0, 0.9326], ["O", "8j", 0.0171, 0.2402, 0.2911]]}}, "values": {"formation_energy_eV_per_atom": -1.429, "energy_above_hull_meV_per_atom": 102, "band_gap_eV": 0.86, "gap_is_direct": true, "least_direct_gap_eV": 0.86, "density_g_per_cm3": 4.51, "volume_Å3_per_atom": 14.62, "magnetic_order": "antiferromagnetic", "kind_of_order_is_decided_in_this_method": true, "net_moment_μB_per_formula_unit": 0.0, "dimensions_of_bonding": 3, "is_polar": false, "nearest_neighbours_Å": {"Ru–O": 1.75, "Ni–O": 1.98, "Sr–O": 2.54}, "neighbours": {"Sr": "6 O (4 at 2.54 and 2 at 2.57 Å) [4 more O at 3.37 Å]", "Ni": "6 O (2 at 1.98 and 4 at 2.05 Å) [NiO₆ octahedron, angles 84 to 96°]", "Ru": "4 O (1 at 1.75, 1 at 1.76 and 2 at 1.79 Å) [RuO₄ tetrahedron, angles 105 to 114°]", "O1": "1 Ru at 1.75 Å and 1 Ni at 1.98 Å (Ru–O–Ni 134°)", "O2": "1 Ru at 1.76 Å and 1 Sr at 2.57 Å", "O3": "1 Ru at 1.79 Å, 1 Ni at 2.05 Å (Ru–O–Ni 128°) and 1 Sr at 2.54 Å"}, "shortest_distances_of_other_pairs_Å": {"Ni–Ru": 3.43, "Sr–Ni": 3.66, "Sr–Ru": 3.66, "Ru–Ru": 3.83}, "lowest_mixture_of_other_formulas": [{"formula": "SrRu2O6", "space_group": "P-31m", "share_of_atoms": 0.75, "formation_energy_eV_per_atom": -1.764, "structure_is_from": "the Materials Project"}, {"formula": "Ni7O8", "space_group": "Fm-3m", "share_of_atoms": 0.179, "formation_energy_eV_per_atom": -1.166, "structure_is_from": "our own calculations"}, {"formula": "O2", "share_of_atoms": 0.071}], "energy_above_that_mixture_meV_per_atom": 102}, "notes_on_the_results": {"notes": ["Occupations of the d shells' natural orbitals, out of 1 for each spin, with U = 2.4 eV on Ni: Ni, majority 0.99 × 3, 0.98, 0.97 and minority 0.99 × 2, 0.98, 0.18, 0.16.", "The crystal has moments on Ru, which has no U, and in our tests on such compounds the gap in r²SCAN+U was typically a third of HSE06's."]}, "run_times": {"relaxation_and_ground_state": ["The learned potential PET-OMat, first guess at the structure, which DFT may not use (12 atoms): 13 s on 4 vCPUs (AMD EPYC).", "r²SCAN+U single point, 8 runs (12 atoms): from 11 s (100 k-points, light settings) to 20 s (120 k-points, spin-polarised, light settings) on 4 vCPUs (AMD EPYC), summing to 2.2 min.", "r²SCAN+U single point, 14 runs (spin-polarised): from 9 s (24 atoms, 50 k-points, light settings) to 22 s (24 atoms, 120 k-points) on 16 vCPUs (AMD EPYC), summing to 3.3 min.", "r²SCAN+U relaxation, 3 runs (spin-polarised, 7 steps): from 17 s (12 atoms, 100 k-points) to 32 s (24 atoms, 50 k-points) on 16 vCPUs (AMD EPYC), summing to 66 s.", "r²SCAN+U single point with band energies, 2 runs (24 atoms, 120 k-points, spin-polarised): 38 s (bands at 22 k-points) and 66 s (bands at 136 k-points) on 16 vCPUs (AMD EPYC).", "Together these used 1.8 vCPU-hours."]}}